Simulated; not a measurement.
{"formula": "Ca2HfTaAs4", "space_group": "P2/m", "property": "plasma frequency and Fermi velocity", "method": {"name": "r²SCAN", "program": "The DFT code and BoltzTraP2 26.3.1", "known_error": "In our tests on 28 metals, its plasma frequencies missed the measured ones by 13% in the median and were mostly too high, most of all in the magnets Fe and FeSn, at 1.7 and 2.6 times the measured."}, "notes": ["BoltzTraP2 interpolated the bands from 865 irreducible k-points. The sums over the Fermi surface are at 300 K, without spin–orbit coupling. The plasma frequency is Drude's, unscreened. All electrons are taken to have one mean free path λ, which isn't calculated. Correlations that make electrons heavier are left out."], "structure": {"cell": {"a": 6.695, "b": 3.857, "c": 7.127, "beta": 108.11}, "sites": [["Ca", "1a", 0, 0, 0], ["Ca", "1e", 0.5, 0.5, 0], ["Hf", "1f", 0, 0.5, 0.5], ["Ta", "1g", 0.5, 0, 0.5], ["As", "2m", 0.2466, 0, 0.7233], ["As", "2n", 0.2652, 0.5, 0.2792]], "relaxed_in": "r²SCAN", "starting_structure": "a calculated one from the Alexandria database"}, "values": {"plasma_frequency_eV": 3.51, "rms_fermi_velocity_1e5_m_per_s": 5.82, "resistivity_times_mean_free_path_1e-16_ohm_m2": 24.0, "lowest_plasma_frequency_eV": 2.31, "highest_plasma_frequency_eV": 4.19, "resistivity_times_mean_free_path_along_best_axis_1e-16_ohm_m2": 17.4, "resistivity_times_mean_free_path_along_worst_axis_1e-16_ohm_m2": 50.9}, "ground_state": {"method": "r²SCAN", "program": "dft", "energy_above_hull_meV_per_atom": 43, "magnetic_order": "none"}, "notes_on_the_results": {"notes": ["The plasma frequency is 4.19 eV along b, 3.75 at 5° from a and 2.31 at 5° from the normal to the ab plane, with a root mean square of 3.51. On their own k-mesh, these sums have 0.30 states per eV and atom at the Fermi level.", "The resistivity times λ is 17.4 × 10⁻¹⁶ Ω m² along b, 20.8 at 5° from a and 50.9 at 5° from the normal to the ab plane, with a harmonic mean of 24.0."]}, "run_times": {"this_property": ["r²SCAN single point with band energies, 5 runs (8 atoms, 250 k-points): from 11 s (bands at 320 k-points) to 29 s (bands at 865 k-points) on 16 vCPUs (AMD EPYC), summing to 79 s.", "BoltzTraP2, band interpolation and Boltzmann transport, 3 runs (8 atoms, 6 bands): from 3 s (121 irreducible k-points) to 5 s (865 irreducible k-points) on 4 vCPUs (AMD EPYC), summing to 11 s.", "Together these used 22 vCPU-minutes."]}}